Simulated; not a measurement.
{"formula": "Re4Al11", "space_group": "P-1", "property": "Bader charges", "method": {"name": "r²SCAN, with Bader's analysis of the density", "program": "our DFT code", "known_error": "In our tests on over 100 crystals, our DFT code's and VASP's mean charges of an element differed by 0.01 e in the median, and by about 0.3 e at most, in perchlorates, where our DFT code's match a calculation with all the electrons."}, "notes": ["Sites are numbered by element in the order of the structure's list, and are given only where an element's atoms differ by 0.05 e or more.", "A Bader charge is not an oxidation state: in a salt it's usually smaller, and in an alloy it also counts how the atoms share the space.", "Our own script averages the atoms' charges, and gives any maximum of the density on a bond between two like atoms of a non-metal or metalloid to those atoms.", "Electrons between the atoms, as in an electride, count as an atom's unless the density has a maximum there.", "The values leave out spin–orbit coupling."], "values": {"mean_charges_e": {"Re": -4.88, "Al": 1.77}, "charges_of_unlike_sites_e": {"Re1": -4.42, "Re2": -5.33, "Al1": 1.74, "Al2": 1.76, "Al3": 1.72, "Al4": 1.8, "Al5": 1.77, "Al6": 1.84}, "mean_basin_volumes_Å3": {"Re": 37.1, "Al": 7.0}}, "structure": {"cell": {"a": 5.13, "b": 5.168, "c": 8.94, "alpha": 90.78, "beta": 104.86, "gamma": 99.12}, "sites": [["Re", "2i", 0.1567, 0.2776, 0.6041], ["Re", "2i", 0.389, 0.3378, 0.1311], ["Al", "1a", 0, 0, 0], ["Al", "2i", 0.0957, 0.4946, 0.8724], ["Al", "2i", 0.2091, 0.0523, 0.3358], ["Al", "2i", 0.2546, 0.7972, 0.6378], ["Al", "2i", 0.3176, 0.559, 0.3779], ["Al", "2i", 0.4644, 0.1449, 0.8717]], "relaxed_in": "r²SCAN", "starting_structure": "a calculated one from the Materials Cloud three-dimensional crystals database, as copied in the data set Massive Atomic Diversity"}, "ground_state": {"method": "r²SCAN", "program": "our DFT code", "energy_above_hull_meV_per_atom": 0, "magnetic_order": "none"}, "run_times": {"this_property": ["Our DFT code, r²SCAN single point with Bader charges (15 atoms, 420 k-points): 41 s on 16 vCPUs (AMD EPYC)."]}}